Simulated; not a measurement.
{"formula": "Zn3BeO4", "space_group": "I-42m", "property": "lattice thermal conductivity", "of": {"temperature_K": 600}, "method": {"name": "the phonons' Boltzmann equation with three-phonon, four-phonon and isotope scattering, and wave-like tunnelling between branches, on forces from r²SCAN", "program": "The DFT code, phono3py 4.13 and FourPhonon 1.3, with our own scripts for the force constants", "known_error": "In our test of r²SCAN near 300 K on 44 crystals that are bonded in three dimensions, it lay typically 13% above single crystals' measured values and 50% above polycrystals', and one in ten was off by a factor of 2."}, "notes": ["Zn and Be are ordered here on sites with like surroundings, over which a real sample may mix them at random. The conductivity is the ordered model's. Scattering by disorder is left out, so the disordered alloy's may be several times lower, above all where it mixes unlike masses.", "The conductivity is a mean over directions, for the perfect lattice as it is at 0 K, whether or not that survives to this temperature.", "The force constants were fitted to the forces in 140 randomly displaced supercells, with Born charges found by perturbation theory with r²SCAN.", "The strongest bonds set the cubic forces' share, which says little of a loosely held atom.", "The carriers' medians are weighted by the heat that each mode carries, and that of the free path needn't be the product of the other two. These medians follow whichever modes still carry the heat, so more scattering can raise them.", "Branches are counted from the lowest at each wavevector.", "The phonons' mesh has 1,210 wavevectors, and a listed mode's share of the heat is that of all its equivalent wavevectors together. The modes nearest Γ also stand for the longer waves that the mesh misses, so their shares, and those of the lowest frequencies, depend on the mesh.", "Tunnelling between branches is in the conductivity, and is left out of the shares of the heat and of the medians.", "The grains' walls are taken to scatter every phonon. The values by axis within one grain have the bulk crystal's tunnelling.", "An element's sites are numbered in the order in which the structure lists them.", "Wavevectors q are in the reciprocal axes of the conventional cell.", "The remaining notes are on the crystal's structure and ground state.", "The gap of an oxide of Zn, Cd, In or tetravalent Sn in r²SCAN is often half the real one."], "caution": "The crystal's structure or ground state is in some doubt; see the notes after the results.", "values": {"conductivity_W_per_m_K": 9.6, "conductivity_by_axis_W_per_m_K": {"a": 10, "b": 10, "c": 8.9}, "isotopically_pure_conductivity_W_per_m_K": 9.9, "conductivity_in_100_nm_grains_W_per_m_K": 6.0, "conductivity_by_axis_within_one_100_nm_grain_W_per_m_K": {"a": 6.3, "b": 6.3, "c": 5.4}, "frequency_below_which_heat_is_carried_in_100_nm_grains_cm-1": {"50%": 91, "90%": 186}, "percent_of_heat_by_the_lowest_three_branches_in_100_nm_grains": 74, "lattice_thermal_diffusivity_mm2_per_s": 2.6, "isochoric_heat_capacity_MJ_per_m3_K": 3.68, "heat_carriers": {"median_free_path_nm": 41, "median_speed_km_per_s": 3.4, "median_lifetime_ps": 9.3, "percent_of_heat_capacity_that_carries_half_the_heat": 0.62}, "frequency_below_which_heat_is_carried_cm-1": {"50%": 70, "90%": 157}, "percent_of_heat_by_frequency_cm-1": {"0 to 25": 4, "25 to 50": 28, "50 to 75": 23, "75 to 100": 18, "100 to 125": 10, "125 to 150": 5, "150 to 175": 4, "175 to 200": 2, "200 to 225": 1, "over 225": 4}, "percent_of_heat_by_branch": {"1": 28, "2": 28, "3": 28, "4": 2, "5": 4, "6": 3, "7 to 24": 7}, "modes_that_carry_the_most_heat": [{"branch": 3, "at": "q = (1/11, 0, 0)", "equivalent_wavevectors": 4, "frequency_cm-1": 44, "speed_km_per_s": 6.2, "lifetime_ps": 49, "percent_of_heat": 5.9}, {"branch": 2, "at": "q = (1/11, 0, 0)", "equivalent_wavevectors": 4, "frequency_cm-1": 28, "speed_km_per_s": 3.9, "lifetime_ps": 110, "percent_of_heat": 5.2}, {"branch": 3, "at": "q = (1/11, 0, 1/5)", "equivalent_wavevectors": 8, "frequency_cm-1": 70, "speed_km_per_s": 6.4, "lifetime_ps": 20, "percent_of_heat": 4.9}, {"branch": 1, "at": "q = (1/11, 0, 0)", "equivalent_wavevectors": 4, "frequency_cm-1": 23, "speed_km_per_s": 3.5, "lifetime_ps": 91, "percent_of_heat": 3.4}, {"branch": 3, "at": "q = (0, 0, 1/5)", "equivalent_wavevectors": 2, "frequency_cm-1": 47, "speed_km_per_s": 6.0, "lifetime_ps": 51, "percent_of_heat": 3.3}, {"branch": 3, "at": "q = (1/11, 1/11, 0)", "equivalent_wavevectors": 4, "frequency_cm-1": 65, "speed_km_per_s": 6.4, "lifetime_ps": 24, "percent_of_heat": 2.8}, {"branch": 3, "at": "q = (1/11, 1/11, 1/5)", "equivalent_wavevectors": 8, "frequency_cm-1": 91, "speed_km_per_s": 6.6, "lifetime_ps": 8.4, "percent_of_heat": 1.9}, {"branch": 2, "at": "q = (0, 0, 1/5)", "equivalent_wavevectors": 2, "frequency_cm-1": 29, "speed_km_per_s": 3.7, "lifetime_ps": 72, "percent_of_heat": 1.8}], "heat_capacity_weighted_anharmonic_linewidth_percent_of_frequency": 2.3, "cubic_forces_at_classical_thermal_displacements_percent_of_harmonic": 27, "four_phonon_percent_of_heat_carrying_phonons_scattering": 12, "tunnelling_percent_of_conductivity": 4}, "structure": {"cell": {"a": 4.375, "c": 8.617}, "sites": [["Zn", "2a", 0, 0, 0], ["Zn", "4d", 0, 0.5, 0.25], ["Be", "2b", 0, 0, 0.5], ["O", "8i", 0.2196, 0.2196, 0.3884]], "relaxed_in": "r²SCAN", "starting_structure": "a calculated one from the Materials Project"}, "ground_state": {"method": "r²SCAN", "program": "dft", "energy_above_hull_meV_per_atom": 39, "magnetic_order": "none"}, "notes_on_the_results": {"notes": ["The conductivity would be 15% higher without four-phonon scattering, and unchanged in the relaxation-time approximation.", "Our own correction for the longest sound waves, which phono3py's mesh samples poorly, gives 14% of the conductivity.", "Tunnelling isn't calculated again for the mean values without four-phonon scattering, with one isotope of each element and in grains, but is held at 0.38 W/(m K).", "By the fitted force constants, the lowest optical mode at Γ is 145 cm⁻¹, moving the atoms mostly perpendicular to c, with 89% of its kinetic energy on Zn (49% on Zn1 and 39% on Zn2) and 11% on O; and the lowest mode of the waves that double the cell, at q = (1/2, 1/2, 0), is 87 cm⁻¹, with 85% of its kinetic energy on Zn (44% on Zn2 and 41% on Zn1) and 15% on O.", "A separate calculation of its harmonic spectrum, by frozen waves, found no imaginary mode at its own wavevectors.", "The remaining notes are on the crystal's structure and ground state.", "Another structure of this formula, one from Alexandria in space group Pmn2_1, lies 16 meV per atom below the crystal."]}, "run_times": {"this_property": ["Drawing of randomly displaced supercells: 2 s on 4 vCPUs (AMD EPYC).", "r²SCAN single point, 144 runs: from 4 s (24 atoms, 9 k-points) to 25 s (40 atoms, 9 k-points) on 4 vCPUs, summing to 26 min.", "r²SCAN DFPT permittivity and Born charges with their ground state (8 atoms, 200 k-points, further k-points of its own for the field's response): 19 s on 4 vCPUs (Intel Xeon 6975P-C).", "phono3py and FourPhonon, phonon Boltzmann transport with three-phonon scattering and randomly sampled four-phonon processes, after a fit of force constants to given forces (8 atoms, 1,210 three-phonon q-points): 2.4 min on 16 vCPUs (AMD EPYC).", "Together these used 2.4 vCPU-hours."]}}